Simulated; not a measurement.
{"formula": "Nd2CuO4", "space_group": "I4/mmm", "property": "the optical frequencies, with the atoms that move in each", "method": {"name": "lattice dynamics at Γ, starting from the crystal as relaxed in r²SCAN+U (U = 3 eV on Cu)", "program": "our DFT code", "run_in": "r²SCAN+U", "as_run": ["Our DFT code calculated the vibrations at Γ from displacements in r²SCAN+U, for the relaxed crystal, in its magnetic order and averaged over that order's domains."], "in_general": "The harmonic frequencies at the zone centre of the primitive cell are calculated in the ground state's own method and magnetic order, for a metal or an insulator. They leave out the longitudinal shift, anharmonicity and the rest of the zone, so they can't show that a crystal is stable. Against 15 or more crystals' measurements, r²SCAN's and HSE06's highest frequency was typically 2 or 3% off, more if soft. Our DFT code gives the force constants, or VASP the forces on displaced atoms, from which our own scripts take them. The scripts impose the crystal's symmetry and the acoustic sum rule, and find the modes.", "caveats": ["Our PAW files hold the 4f electrons of Nd in the core, as those of a trivalent ion, so its 4f moments and levels are left out unless a method treats that shell by name."]}, "values": {"lowest_optical_vibration_at_Γ_in_cm⁻¹": 123, "highest_vibration_at_Γ_without_the_longitudinal_shift_in_cm⁻¹": 513}, "structure": {"cell": {"a": 3.957, "c": 12.247}, "sites": [["Nd", "4e", 0, 0, 0.351], ["Cu", "2a", 0, 0, 0], ["O", "4c", 0, 0.5, 0], ["O", "4d", 0, 0.5, 0.25]], "relaxed_in": "r²SCAN+U (U = 3 eV on Cu)", "starting_structure": "a measured one from the Crystallography Open Database"}, "notes_on_the_results": {"notes": ["Our DFT code calculated the vibrations at Γ from displacements in r²SCAN+U, for the relaxed crystal, in its magnetic order and averaged over that order's domains.", "Optical vibrations at Γ in cm⁻¹, each with the element that has the largest share of its kinetic energy: 123 (×2, 52% Cu), 124 (×2, 99% Nd), 136 (75% Cu), 230 (100% Nd), 271 (84% O), 273 (100% O), 289 (×2, 80% O), 347 (100% O), 362 (×2, 89% O), 493 (×2, 90% O), 511 (×2, 99% O), 513 (97% O). In a polar crystal these are the transverse frequencies.", "Each element's frequency in cm⁻¹, if one of its atoms moved in every primitive cell, all in step, with the other atoms held, as a root mean square over sites and directions: Nd 149, Cu 206 and O 392. That leaves out the forces between an atom and its own copies, the nearest 4.0 Å away, so an atom that moved alone could be far faster. The root mean square of all the frequencies at Γ, with the three acoustic ones as zero, is 316 cm⁻¹."]}, "run_times": {"this_calculation": ["Our DFT code, r²SCAN+U finite-difference Γ-point phonons with their ground state (14 atoms, 128 k-points, spin-polarised): 6.6 min on 16 vCPUs (AMD EPYC)."]}}